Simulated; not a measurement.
{"formula": "Hf3TaRu2", "space_group": "P4/mmm", "property": "optical response and colour of a metal", "method": {"name": "r²SCAN", "program": "dft", "known_error": "In our tests on 21 metals, its reflectance near 633 nm missed the measured one by 4 percentage points in the median, but by 19 to 28 in copper, TiN and AuAl₂, and in an earlier test by 38 in VN."}, "notes": ["The spectrum is that of independent particles, without local fields or spin–orbit coupling. The free electrons' damping isn't calculated, but taken as 0.1 eV. The transitions between bands are smeared by 0.1 eV, and their lifetimes, which would smooth peaks and dips, are left out.", "A reflectance is a flat surface's at normal incidence, and the colour is that of its mirror reflection in daylight. They and ε are means over polarisations. The film is free-standing and has that mean ε, and the sunlight is AM1.5G. The sphere is far smaller than the wavelength, and a value for a range is a mean over photon energy.", "The lowest plasmon is taken as the first energy at which ε₁ rises through zero with an ε₂ under 2, or under 5 if that zero is sharp. The strongest peak of energy loss can lie far higher. Over 8 eV ε₁ often grazes zero, so the plasmon can be many eV wide, and another zero could have counted. Its energy hasn't been tested against measurement."], "values": {"unscreened_plasma_energy_of_free_electrons_eV": 4.83, "least_unscreened_plasma_energy_over_polarisations_eV": 3.62, "polarisation_of_plasmon_and_onset": "across c", "lowest_plasmon_eV": 20.45, "interband_onset_eV": null, "reflectance_percent": {"450 nm": 46, "550 nm": 54, "633 nm": 58, "650 nm": 58}, "permittivity_at_633_nm": {"ε1": -0.32, "ε2": 24}, "interband_ε2": {"0.5 eV": 51, "0.75 eV": 22, "1 eV": 26, "1.25 eV": 32, "1.5 eV": 29, "2 eV": 23, "3 eV": 16, "5 eV": 13}, "plasmonic_quality_−ε1/ε2_at_633_nm": 0.01, "colour_CIELAB": {"L*": 78, "a*": 0, "b*": 7, "C*": 7}, "sunlight_absorbed_by_an_opaque_piece_percent": 42, "daylight_through_a_10_nm_film_percent": 22, "width_of_hyperbolic_range_eV": 0.0, "absorption_of_a_small_sphere_in_water_um2_per_um3": {"400 to 700 nm": 14, "700 to 1350 nm": 4.2}, "mean_interband_ε2_from_800_to_2500_nm": 29}, "structure": {"cell": {"a": 3.226, "c": 10.304}, "sites": [["Hf", "1a", 0, 0, 0], ["Hf", "2g", 0, 0, 0.3136], ["Ta", "1d", 0.5, 0.5, 0.5], ["Ru", "2h", 0.5, 0.5, 0.1562]], "relaxed_in": "r²SCAN", "starting_structure": "a calculated one from the Alexandria database"}, "ground_state": {"method": "r²SCAN", "program": "dft", "energy_above_hull_meV_per_atom": 52, "magnetic_order": "none"}, "notes_on_the_results": {"notes": ["The free electrons' plasma energy is 4.83 eV (5.3 across c and 3.6 along c). The plasmon is given for light polarised across c, where the crystal conducts best. That polarisation's ε₁ first rises through zero at 0.97 eV, but with an ε₂ of 30 that is too damped to count as a plasmon. The lowest zero that is sharp, or has little loss, is the plasmon at 20.45 eV.", "Up to 8 eV, the mean ε₂ of the transitions between bands has a local peak of 33 at 1.3 eV. For light polarised across c, the ε₂ of the transitions between bands is already over 1 at 0.3 eV, the lowest energy that is looked at, so no onset is given. A clear window, in which it stays under 1 just above the plasmon, is looked for only where the plasmon lies under 5 eV.", "At 633 nm, by axis, ε is −3.1 + 20i across c and 5.1 + 33i along c. Depending on the polarisation, it reflects 57% across c and 59% along c, a contrast of 2 points.", "The absorption of a small sphere of it in water has no strong, clear peak between 0.5 and 5 eV, but rises to 39 μm² per μm³ by 5 eV. The sphere's plasmon needs ε₁ near −3.5 and a small ε₂.", "From 1.28 eV to 2.28 eV, ε₁ is negative for one polarisation and positive for another, and that is the widest of several such stretches. But to count as hyperbolic it has to be larger in size than ε₂ in both, and no such range is 0.05 eV wide. Within that stretch it comes nearest at 1.52 eV, where ε is −7.0 + 28i across c and 19 + 31i along c."]}, "run_times": {"this_property": ["r²SCAN single point with independent-particle optics (6 atoms, 588 k-points, 147-point k-mesh for the optics, 126 bands, k·p interpolation between the k-points): 51 s on 4 vCPUs (AMD EPYC)."]}}